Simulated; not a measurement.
{"formula": "Cs3Cr2I9", "space_group": "R-3c", "property": "Bader charges", "method": {"name": "r²SCAN+U+rVV10 (U = 1 eV on Cr), with Bader's analysis of the density", "program": "our DFT code", "known_error": "In our tests on over 100 crystals, our DFT code's and VASP's mean charges of an element differed by 0.01 e in the median, and by about 0.3 e at most, in perchlorates, where our DFT code's match a calculation with all the electrons."}, "notes": ["Sites are numbered by element in the order of the structure's list, and are given only where an element's atoms differ by 0.05 e or more.", "A Bader charge is not an oxidation state: in a salt it's usually smaller, and in an alloy it also counts how the atoms share the space.", "Our own script averages the atoms' charges, and gives any maximum of the density on a bond between two like atoms of a non-metal or metalloid to those atoms.", "The values leave out spin–orbit coupling.", "The remaining notes are on the crystal's structure and ground state.", "A real form can lie above another if it is made at high pressure or temperature. DFT can also misrank two forms, as r²SCAN puts rutile above anatase, and hcp Co above bcc.", "In our tests on five chlorides and bromides, the gap in r²SCAN with a U was up to 1.5 eV too narrow.", "With spin–orbit coupling a gap in r²SCAN+U+rVV10 is usually too narrow, so it needn't be nearer the real one than the gap without.", "r²SCAN+U+rVV10 can choose the wrong magnetic order, or give one to a crystal that really has none."], "caution": "The crystal's structure or ground state is in some doubt; see the notes after the results.", "structure": {"cell": {"a": 13.792, "c": 20.461}, "sites": [["Cs", "18e", 0.3392, 0, 0.25], ["Cr", "12c", 0, 0, 0.1628], ["I", "18e", 0.8428, 0, 0.25], ["I", "36f", -0.0017, 0.1649, 0.0921]], "relaxed_in": "r²SCAN+U+rVV10 (U = 1 eV on Cr)", "starting_structure": "a measured one from the Crystallography Open Database"}, "values": {"mean_charges_e": {"Cs": 0.83, "Cr": 1.26, "I": -0.56}, "charges_of_unlike_sites_e": {"I1": -0.52, "I2": -0.57}, "mean_basin_volumes_Å3": {"Cs": 39.5, "Cr": 11.7, "I": 46.7}}, "ground_state": {"method": "r²SCAN+U+rVV10", "program": "our DFT code", "energy_above_hull_meV_per_atom": 16, "magnetic_order": "antiferromagnetic"}, "notes_on_the_results": {"notes": ["The remaining notes are on the crystal's structure and ground state.", "Its volume ends 6% smaller than in the measured structure from which it began, which is beyond the usual error.", "The crystal lies 16 meV per atom above another structure of this formula, a measured one (COD 1530275) in space group P6_3/mmc.", "The ground state's band edges weren't searched for again with spin–orbit coupling, so its gap with that may be too wide."]}, "run_times": {"this_property": ["Our DFT code, r²SCAN+U+rVV10 single point with Bader charges (28 atoms, 50 k-points, spin-polarised): 3.2 min on 16 vCPUs (Intel Xeon)."]}}